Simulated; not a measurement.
{"formula": "LuCrO2", "space_group": "P2/c", "property": "orbital make-up of the electronic states", "method": {"name": "r²SCAN+U (U = 1 eV on Cr), with Löwdin's projections of the states", "program": "our DFT code", "known_error": "In our tests on eleven compounds of Cr to Ni, VASP's U, which acts on other orbitals than our DFT code's, gave the d states 1 to 9 points more of the valence edge, in one made the lowest empty state another band's, and moved the d states' centre up by up to 0.4 eV and the anion's p down by up to 0.6 in the five where those were compared, while another choice of orbitals often changes a share by 10 to 60% of itself."}, "notes": ["Our DFT code projects the states on free atoms' orbitals, made orthogonal by Löwdin's method, and our own script averages over energy, so counts and shares are approximate.", "A shell's centre is the mean energy of the middle 80% of its filled states, over all its element's atoms, and its marks are the means around their 10% and 90% points. Its count includes its share of the bonds, so a formally empty shell has one too.", "What a shell has below the lowest energy that is counted, as in the 2s bands of N, O and F, is left out, so its count can be short.", "Energies are from the valence-band top, and states are counted down to −12 eV. A shell may have gaps between its marks, so its centre is a mean and needn't be a level. Weight in a distant band can pull a mark far out, and the centre too.", "The U lowers the filled states of the shell that it acts on and raises the empty ones, so these figures depend on its size.", "The shares of the highest filled and the lowest empty state are means over any states that are degenerate with them. Those within 0.3 eV can differ, since a flatter band nearby can outweigh that state.", "The d shell of Lu is wide enough to take in part of the neighbours' states, so its weight in the filled states can be too high.", "r²SCAN puts Lu's filled 4f levels too high, so their centre is too shallow.", "These states are calculated without spin–orbit coupling, which would split Lu 4f.", "The remaining notes are on the crystal's structure and ground state.", "A non-collinear magnetic order, of which none was calculated, may be lower.", "In our tests on oxides, the gap in r²SCAN with a U missed measured ones by 0.5 eV on average, and was about as often too wide as too narrow.", "r²SCAN+U can choose the wrong magnetic order, or give one to a crystal that really has none."], "caution": "Some of these results are doubtful; see the notes after them.", "values": {"filled_shells": {"Lu 5d": {"electrons_per_atom": 1.3, "centre_eV": -4.9, "lower_mark_eV": -6.1, "upper_mark_eV": -2.3}, "Lu 4f": {"electrons_per_atom": 14.0, "centre_eV": -3.78, "lower_mark_eV": -4.4, "upper_mark_eV": -3.2}, "Cr 3d": {"electrons_per_atom": 4.7, "centre_eV": -1.37, "lower_mark_eV": -4.1, "upper_mark_eV": -0.6}, "O 2p": {"electrons_per_atom": 5.0, "centre_eV": -4.52, "lower_mark_eV": -5.8, "upper_mark_eV": -2.6}}, "shares_within_0.3_eV_of_the_valence_band_top_percent": {"Cr 3d": 52, "Lu 5d": 6, "O 2p": 6, "the rest": 35}, "shares_within_0.3_eV_of_the_conduction_band_bottom_percent": {"Cr 3d": 27, "Lu 5d": 12, "O 2p": 8, "the rest": 53}, "shares_of_the_highest_filled_state_percent": {"Cr 3d": 54, "O 2p": 6, "Lu 5d": 2, "the rest": 37}, "shares_of_the_lowest_empty_state_percent": {"Cr 3d": 26, "Lu 5d": 11, "O 2p": 6, "the rest": 56}}, "structure": {"cell": {"a": 6.365, "b": 3.387, "c": 5.868, "beta": 107.86}, "sites": [["Lu", "2e", 0, 0.2493, 0.25], ["Cr", "2f", 0.5, 0.719, 0.25], ["O", "4g", 0.1755, 0.2514, 0.6417]], "relaxed_in": "r²SCAN+U (U = 1 eV on Cr)", "starting_structure": "a calculated one from the Alexandria database"}, "ground_state": {"method": "r²SCAN+U", "program": "our DFT code", "energy_above_hull_meV_per_atom": 236, "magnetic_order": "antiferromagnetic"}, "notes_on_the_results": {"notes": ["The rest of the states lies in shells that aren't named, such as most elements' outer s, or in no orbital, as between the atoms. At the conduction-band bottom it is so large that the named shells are a poor description. Most metals' empty p shells aren't projected on, so their neighbours' counts and shares take in part of that weight.", "The remaining notes are on the crystal's structure and ground state.", "The crystal's relaxation began in space group R-3m with 4 atoms in the primitive cell, and didn't keep that symmetry.", "The lowest calculated mixture of competing phases rests on the fitted energy of Cr, with which that metal's compounds are usually off by 0.1 eV for each of its atoms, and seldom by over 0.3. Alloys and other metal-rich compounds of Cr are left out in r²SCAN+U, and one of them might lower the mixture.", "The electrons with a U may settle in several states, and this is the lowest that a search found in this cell."]}, "run_times": {"this_property": ["Our DFT code, r²SCAN+U single point with density of states (16 atoms, 150 k-points, 720-point k-mesh for the density of states, spin-polarised): 2.1 min on 16 vCPUs (Intel Xeon)."]}}